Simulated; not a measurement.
{"series": "CHCCC* → CCCC* + H*, on the clean faces of conductors", "what_changes": "the face", "about": "These values are gathered from the members' own records, and the series may have further members that aren't given here. A pair of members is compared in the methods that have both. The methods disagree on it if two put it in opposite orders, each by more than any stated margin, and it's otherwise too close to tell if one is within that margin. Signs are counted likewise. A percentage is null where the mean size is within the margin. Agreement between methods doesn't show that they're right.", "quantities": [{"quantity": "the reaction's energy, in eV", "methods_and_checks": ["Plane-wave PAW DFT. rev-vdW-DF2 made the structures and vibrations, from starts that learned potentials proposed, and r²SCAN+rVV10, optB88-vdW and RPBE are single points on those structures. optB88-vdW is close kin to rev-vdW-DF2, so their agreement shows little, and RPBE has no dispersion, so it binds large fragments too weakly. A star marks what is adsorbed. Each fragment is alone in its cell on a clean face, where a film that grows is crowded and rough. Energies are electronic, with no zero-point energy unless they say so. Against 9 binding energies of H, O and small molecules on Ru, Rh and Ir, derived from measurements, the mean absolute error was 0.33 eV (29% of the mean size) in rev-vdW-DF2, 0.49 (43%) in r²SCAN+rVV10, 0.33 (29%) in optB88-vdW and 0.29 (25%) in RPBE. In rev-vdW-DF2, all of them were too strong. RPBE's error is mostly that of NH₃ and two alkanes, which it binds too weakly or not at all. In rev-vdW-DF2, 7 differences between them of over 0.2 eV (0.61 on average) were 25% off, and 100% had the right sign. So rev-vdW-DF2 missed our pass mark (0.2 eV and 25%, with differences under 50% off and 85% right in sign). Trends between faces are barely tested. No measured case had a halogen, a precursor or a large ligand, or was on Mo or a compound."], "members": [{"member": "Ru(10-15)", "rev-vdW-DF2": -0.17, "r²SCAN+rVV10": -0.23, "optB88-vdW": -0.07, "RPBE": -0.01}, {"member": "RuAl(110)", "rev-vdW-DF2": -0.07, "r²SCAN+rVV10": -0.16, "optB88-vdW": -0.04, "RPBE": -0.01}, {"member": "ScSi(010)", "rev-vdW-DF2": 0.1, "r²SCAN+rVV10": 0.07, "optB88-vdW": -0.02, "RPBE": 0.02}], "agreement": {"margin": 0.05, "all methods but RPBE": {"on_each_member's_sign": {"agree": 1, "disagree": 0, "too_close_to_tell": 2}, "on_each_pair's_order": {"agree": 0, "disagree": 0, "too_close_to_tell": 3}}, "all methods": {"on_each_member's_sign": {"agree": 0, "disagree": 0, "too_close_to_tell": 3}, "on_each_pair's_order": {"agree": 0, "disagree": 0, "too_close_to_tell": 3}}, "r²SCAN+rVV10 against rev-vdW-DF2": {"on_each_member's_sign": {"agree": 3, "disagree": 0}, "on_each_pair's_order": {"agree": 3, "disagree": 0}, "mean_difference": -0.06, "mean_absolute_difference_as_percent_of_the_mean_size": 52.9, "mean_absolute_difference_in_changes_between_members_as_percent_of_their_mean_size": 22.2}, "optB88-vdW against rev-vdW-DF2": {"on_each_member's_sign": {"agree": 1, "disagree": 0, "too_close_to_tell": 2}, "on_each_pair's_order": {"agree": 0, "disagree": 0, "too_close_to_tell": 3}, "mean_difference": 0.00333, "mean_absolute_difference_as_percent_of_the_mean_size": 73.5, "mean_absolute_difference_in_changes_between_members_as_percent_of_their_mean_size": 81.5}, "RPBE against rev-vdW-DF2": {"on_each_member's_sign": {"agree": 0, "disagree": 0, "too_close_to_tell": 3}, "on_each_pair's_order": {"agree": 0, "disagree": 0, "too_close_to_tell": 3}, "mean_difference": 0.0467, "mean_absolute_difference_as_percent_of_the_mean_size": 88.2, "mean_absolute_difference_in_changes_between_members_as_percent_of_their_mean_size": 88.9}}}, {"quantity": "the barrier, as the rise from the reactants to the highest of them, the top and the products, in eV", "methods_and_checks": ["Plane-wave PAW DFT. rev-vdW-DF2 made the structures and vibrations, from starts that learned potentials proposed, and r²SCAN+rVV10, optB88-vdW and RPBE are single points on those structures. optB88-vdW is close kin to rev-vdW-DF2, so their agreement shows little, and RPBE has no dispersion, so it binds large fragments too weakly. A star marks what is adsorbed. Each fragment is alone in its cell on a clean face, where a film that grows is crowded and rough. Energies are electronic, with no zero-point energy unless they say so. Against 15 barriers of small molecules on Ru, Rh, Ir and NiAl, derived from measurements (three are those of functionals that match molecular beams, one of them RPBE), the mean absolute error was 0.41 eV (46% of the mean size) in rev-vdW-DF2, 0.50 (55%) in r²SCAN+rVV10, 0.35 (39%) in optB88-vdW and 0.16 (18%) in RPBE. On average rev-vdW-DF2 put the 7 from the gas 0.56 eV (77%) too low, the 5 splittings on the surface 0.29 eV (31%) too low and the 3 recombinations 0.28 eV (22%) too high. In rev-vdW-DF2, 29 differences between them of over 0.2 eV (0.87 on average) were 58% off, and 86% had the right sign. So rev-vdW-DF2 missed our pass mark (0.2 eV and 25%, with differences under 50% off and 85% right in sign). RPBE met it. Trends between faces are barely tested. No measured case had a halogen, a precursor or a large ligand, or was on Mo or a silicide."], "members": [{"member": "Ru(10-15)", "rev-vdW-DF2": 0.62, "r²SCAN+rVV10": 0.64, "optB88-vdW": 0.74, "RPBE": 0.79}, {"member": "RuAl(110)", "rev-vdW-DF2": 0.64, "r²SCAN+rVV10": 0.65, "optB88-vdW": 0.68, "RPBE": 0.69}, {"member": "ScSi(010)", "rev-vdW-DF2": 1.19, "r²SCAN+rVV10": 1.28, "optB88-vdW": 1.27, "RPBE": 1.5}], "agreement": {"margin": 0.05, "all methods but RPBE": {"on_each_member's_sign": {"agree": 3, "disagree": 0}, "on_each_pair's_order": {"agree": 2, "disagree": 0, "too_close_to_tell": 1}}, "all methods": {"on_each_member's_sign": {"agree": 3, "disagree": 0}, "on_each_pair's_order": {"agree": 2, "disagree": 0, "too_close_to_tell": 1}}, "r²SCAN+rVV10 against rev-vdW-DF2": {"on_each_member's_sign": {"agree": 3, "disagree": 0}, "on_each_pair's_order": {"agree": 2, "disagree": 0, "too_close_to_tell": 1}, "mean_difference": 0.04, "mean_absolute_difference_as_percent_of_the_mean_size": 4.9, "mean_absolute_difference_in_changes_between_members_as_percent_of_their_mean_size": 14.0}, "optB88-vdW against rev-vdW-DF2": {"on_each_member's_sign": {"agree": 3, "disagree": 0}, "on_each_pair's_order": {"agree": 2, "disagree": 0, "too_close_to_tell": 1}, "mean_difference": 0.08, "mean_absolute_difference_as_percent_of_the_mean_size": 9.8, "mean_absolute_difference_in_changes_between_members_as_percent_of_their_mean_size": 14.0}, "RPBE against rev-vdW-DF2": {"on_each_member's_sign": {"agree": 3, "disagree": 0}, "on_each_pair's_order": {"agree": 2, "disagree": 0, "too_close_to_tell": 1}, "mean_difference": 0.177, "mean_absolute_difference_as_percent_of_the_mean_size": 21.6, "mean_absolute_difference_in_changes_between_members_as_percent_of_their_mean_size": 45.6}}}]}